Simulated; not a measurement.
{"formula": "GdTa3O9", "space_group": "P2_1/m", "property": "lattice thermal conductivity", "of": {"temperature_K": 300}, "method": {"name": "harmonic phonons by finite displacements in r²SCAN", "program": "Our DFT code for the forces and phonopy 4.13 for the interpolation, with our own scripts for the force constants and sums", "known_error": "In our tests of r²SCAN, 11 of 136 crystals with a measured structure had an imaginary mode, and in 7 crystals whose lowest mode was at 20i to 73i cm⁻¹, VASP's lay within 9 cm⁻¹ of it."}, "notes": ["The values leave out spin–orbit coupling.", "The remaining notes are on the crystal's structure and ground state.", "In a wide-gap oxide of Ti, V, Nb, Ta, Mo or W, the gap in r²SCAN is typically 0 to 15% below the measured edge of absorption, by our tests.", "r²SCAN can choose the wrong magnetic order, or give one to a crystal that really has none."], "caution": "Some of these results are doubtful; see the notes after them.", "values": {"conductivity_W_per_m_K": null}, "structure": {"cell": {"a": 5.313, "b": 7.485, "c": 8.223, "beta": 92.44}, "sites": [["Gd", "2e", 0.0338, 0.25, 0.4349], ["Ta", "2a", 0, 0, 0], ["Ta", "4f", 0.4729, 0.0074, 0.6984], ["O", "2e", 0.0947, 0.25, 0.9807], ["O", "2e", 0.3422, 0.25, 0.657], ["O", "2e", 0.4295, 0.25, 0.3122], ["O", "4f", 0.1506, 0.5613, 0.7855], ["O", "4f", 0.2616, 0.5409, 0.467], ["O", "4f", 0.3226, 0.5536, 0.1204]], "relaxed_in": "r²SCAN", "starting_structure": "a calculated one from the Materials Project"}, "ground_state": {"method": "r²SCAN", "program": "our DFT code", "energy_above_hull_meV_per_atom": 0, "magnetic_order": "antiferromagnetic", "kind_of_order_is_decided_in_this_method": false}, "notes_on_the_results": {"notes": ["No conductivity was calculated, since the Boltzmann equation needs every phonon to be real.", "There are imaginary modes at 4 of the 8 wavevectors that were calculated. The lowest calculated mode is 45i cm⁻¹ at Γ. It has 92% of its kinetic energy on Ta, and moves the atoms mostly along b. Ta moves furthest. So the crystal would distort at 0 K, unless zero-point motion prevents it. Heat can make such a structure stable, which harmonic phonons can't show.", "The remaining notes are on the crystal's structure and ground state.", "Learned potentials relaxed some other structures of this formula and put them higher, and DFT didn't calculate them, so one may still be lower.", "The magnetic order is undecided, since the lowest states are too close to rank with confidence."]}, "run_times": {"this_property": ["Our DFT code, r²SCAN single point, 196 runs (spin-polarised): from 19 s (26 atoms, 32 k-points) to 2.3 min (52 atoms, 16 k-points) on 16 vCPUs (AMD EPYC), summing to 2.9 h.", "Our DFT code, PBEsol single point, 2 runs (26 atoms, spin-polarised): 73 s (36 k-points) and 94 s (126 k-points) on 4 vCPUs.", "Our DFT code, PBEsol relaxation (26 atoms, 36 k-points, spin-polarised, 6 steps): 13 s on 16 vCPUs (AMD EPYC).", "Our DFT code, PBEsol single point with band energies (26 atoms, 126 k-points, bands at 96 k-points, spin-polarised): 66 s on 16 vCPUs (AMD EPYC).", "Our DFT code, PBEsol single point with band energies (26 atoms, 126 k-points, bands at 43 k-points, spin-polarised): 2.1 min on 4 vCPUs (Intel Xeon 6975P-C).", "Our DFT code, PBEsol single point with band energies (26 atoms, 126 k-points, bands at 34 k-points, spin-polarised): 4 s on one H100 GPU.", "Our DFT code, PBEsol DFPT permittivity and Born charges with their ground state (26 atoms, 36 k-points, 144-point k-mesh for the field's response in a reduced basis, spin-polarised): 4.2 min on 16 vCPUs (AMD EPYC).", "phonopy, phonon spectrum and thermal properties from given force constants (26 atoms): 10 s on 4 vCPUs (AMD EPYC).", "phonopy, phonon density of states from given force constants (26 atoms): 4 s on 4 vCPUs (AMD EPYC).", "Together these used 48 vCPU-hours and 4 s of an H100."]}}